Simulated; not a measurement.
{"formula": "Sn2BrCl3", "space_group": "C2/m", "property": "relaxed structure and formation energy", "method": {"name": "r²SCAN+rVV10", "program": "our DFT code", "known_error": "On crystals of molecules or chains in our tests, it missed measured formation enthalpies by 0.07 eV per atom and volumes by 3% on average. Its competing phases and elements may have used any of our builds. Put on one zero, their energies agreed within 0.13 meV per atom in nine of ten, but about one magnetic run in fifty ended in another state."}, "notes": ["The values with spin–orbit coupling rest on a further run, with no atom moved. All the others leave it out. In our tests on six compounds, our DFT code and VASP differed by 0.01 eV per atom on average in the coupling's effect on the formation energy.", "The hull is built from a list of measured and predicted phases of these elements, in the same method. Most of those were relaxed by a learned potential and then loosely by DFT, which in a few left the potential's cell as it was.", "A label such as Sn1 counts that element's sites, in the structure's order.", "The formation energy is relative to grey Sn, solid Br₂ and Cl₂ molecules.", "The gap of a halide in r²SCAN+rVV10 is typically 25 to 35% too narrow, by our tests."], "caution": "Some of these results are doubtful; see the notes after them.", "structure": {"cell": {"a": 16.905, "b": 4.154, "c": 11.73, "beta": 114.01}, "sites": [["Sn", "4i", 0.1288, 0, 0.406], ["Sn", "4i", 0.3722, 0, 0.092], ["Br", "4i", 0.094, 0, 0.7254], ["Cl", "4i", 0.219, 0, 0.0917], ["Cl", "4i", 0.2813, 0, 0.4067], ["Cl", "4i", 0.4042, 0, 0.7605]], "relaxed_in": "r²SCAN+rVV10", "before_relaxation": {"source": "a calculated one from the Alexandria database", "space_group": "C2/m", "cell": {"a": 18.913, "b": 4.279, "c": 12.899, "beta": 123.65}, "sites": [["Sn", "4i", 0.1326, 0, 0.431], ["Sn", "4i", 0.3652, 0, 0.1297], ["Br", "4i", 0.0963, 0, 0.6919], ["Cl", "4i", 0.2055, 0, 0.0658], ["Cl", "4i", 0.2549, 0, 0.3925], ["Cl", "4i", 0.4318, 0, 0.7354]]}}, "values": {"formation_energy_eV_per_atom": -1.072, "energy_above_hull_meV_per_atom": 56, "cohesive_energy_eV_per_atom": 3.13, "band_gap_eV": 2.69, "gap_is_direct": false, "least_direct_gap_eV": 2.76, "density_g_per_cm3": 3.74, "volume_Å3_per_atom": 31.35, "magnetic_order": "none", "formation_energy_with_spin_orbit_eV_per_atom": -1.062, "band_gap_with_spin_orbit_eV": 2.65, "least_direct_gap_with_spin_orbit_eV": 2.71, "dimensions_of_bonding": 1, "is_polar": false, "nearest_neighbours_Å": {"Sn–Cl": 2.57, "Sn–Br": 2.87}, "neighbours": {"Sn1": "5 Cl (1 at 2.57, 2 at 2.75 and 2 at 2.96 Å) and 1 Br at 3.44 Å [1 more Br at 4.02 Å]", "Sn2": "3 Cl (1 at 2.59 and 2 at 2.94 Å) and 2 Br at 2.87 Å [1 more Cl at 3.46 Å]", "Br": "3 Sn (2 at 2.87 and 1 at 3.44 Å, the nearest two 93° apart)", "Cl1": "3 Sn (1 at 2.59 and 2 at 2.94 Å)", "Cl2": "3 Sn (1 at 2.57 and 2 at 2.96 Å)", "Cl3": "2 Sn at 2.75 Å (98° apart)"}, "lowest_mixture_of_other_formulas": [{"formula": "SnCl2", "space_group": "Pnma", "share_of_atoms": 0.5, "formation_energy_eV_per_atom": -1.218, "structure_is_from": "the Materials Project"}, {"formula": "SnBrCl", "space_group": "Pnma", "share_of_atoms": 0.5, "formation_energy_eV_per_atom": -1.038, "structure_is_from": "OQMD"}], "energy_above_that_mixture_meV_per_atom": 56}, "notes_on_the_results": {"notes": ["DFT reaches this structure both by itself and after a learned potential has taken the relaxation's first steps. No distortion of lower symmetry was looked for, except any that an order of spins or orbitals brings, so the crystal may be unstable against one.", "The crystal's relaxation moved far from the starting structure.", "Through its 1 Br and 5 Cl, Sn1 shares edges with 4 Sn, and corners with 2 Sn (Sn–Br–Sn 101°). Through its 2 Br and 3 Cl, Sn2 shares edges with 4 Sn, and corners with 2 Sn (Sn–Br–Sn 101°).", "The strongest bonds, judged by their lengths, form chains, and the shortest contact between those is Cl–Cl at 3.40 Å.", "No moments survive from a start with parallel spins.", "The band gap is indirect, from a point near k = (0.17, 0, −0.14) to the zone-boundary point k = (1, 0, 0). The least direct gap lies at the zone-boundary point k = (1, 0, 0). Here k is in the reciprocal axes of the conventional cell."]}, "run_times": {"relaxation_and_ground_state": ["The learned potential PET-MAD, first guess at the structure, which DFT may not use (12 atoms): 12 s on 4 vCPUs (AMD EPYC).", "Our DFT code, r²SCAN+rVV10 single point (12 atoms, 36 k-points, spin-polarised): 6 s on 16 vCPUs (Intel Xeon).", "Our DFT code, r²SCAN+rVV10 single point, 2 runs (12 atoms, 24 k-points): 11 s and 19 s (spin-polarised) on 4 vCPUs (Intel Xeon).", "Our DFT code, r²SCAN+rVV10 relaxation, 5 runs (12 atoms): from 4 s (36 k-points, 2 steps) to 11 s (24 k-points, 10 steps) on 16 vCPUs, summing to 36 s.", "Our DFT code, r²SCAN+rVV10 single point with band energies, 2 runs (12 atoms, 36 k-points): 7 s (bands at 64 k-points) and 12 s (bands at 25 k-points) on 16 vCPUs (Intel Xeon).", "Our DFT code, r²SCAN+rVV10 single point with band energies (12 atoms, 36 k-points, bands at 19 k-points): 14 s on 4 vCPUs (Intel Xeon).", "Our DFT code, r²SCAN+rVV10+SOC single point with band energies (12 atoms, 24 k-points, bands at 13 k-points): 8 s on 16 vCPUs (Intel Xeon).", "Together these used 22 vCPU-minutes."]}}